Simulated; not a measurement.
{"formula": "CrTi2S6", "space_group": "C2/m", "property": "plasma frequency and Fermi velocity", "method": {"name": "r²SCAN+rVV10", "program": "The DFT code and BoltzTraP2 26.3.1", "known_error": "In our tests on 28 metals, its plasma frequencies missed the measured ones by 13% in the median and were mostly too high, most of all in the magnets Fe and FeSn, at 1.7 and 2.6 times the measured."}, "notes": ["BoltzTraP2 interpolated the bands from 826 irreducible k-points. The sums over the Fermi surface are at 300 K, without spin–orbit coupling. The plasma frequency is Drude's, unscreened. All electrons are taken to have one mean free path λ, which isn't calculated. Correlations that make electrons heavier are left out.", "These are the figures of the magnetic order that is given, and can change much with that order.", "The remaining notes are on the crystal's structure and ground state.", "Without a U, r²SCAN+rVV10 can turn an insulating sulfide or selenide with moments into a metal, as r²SCAN did GaV₄S₈ in our tests, though most such metals had no gap in HSE06 either.", "r²SCAN+rVV10 can give a metal moments that are too large, or that the real one lacks, and can choose the wrong order."], "caution": "The crystal's structure or ground state is in some doubt; see the notes after the results.", "values": {"plasma_frequency_eV": 2.19, "rms_fermi_velocity_1e5_m_per_s": 3.6, "resistivity_times_mean_free_path_1e-16_ohm_m2": 40.4, "lowest_plasma_frequency_eV": 1.35, "highest_plasma_frequency_eV": 2.96, "resistivity_times_mean_free_path_along_best_axis_1e-16_ohm_m2": 22.8, "resistivity_times_mean_free_path_along_worst_axis_1e-16_ohm_m2": 75.5, "spin_polarisation_of_current_percent": -2}, "structure": {"cell": {"a": 15.277, "b": 3.379, "c": 7.028, "beta": 108}, "sites": [["Cr", "2a", 0, 0, 0], ["Ti", "4i", 0.338, 0, 0.6728], ["S", "4i", 0.1628, 0, 0.0844], ["S", "4i", 0.169, 0, 0.5775], ["S", "4i", 0.5, 0, 0.7615]], "relaxed_in": "r²SCAN+rVV10", "starting_structure": "a calculated one from the Alexandria database"}, "ground_state": {"method": "r²SCAN+rVV10", "program": "dft", "energy_above_hull_meV_per_atom": 63, "magnetic_order": "ferromagnetic", "kind_of_order_is_decided_in_this_method": false}, "notes_on_the_results": {"notes": ["The plasma frequency is 2.96 eV along b, 1.97 at 25° from [101] and 1.35 at 17° from [10−1], with a root mean square of 2.19.", "The resistivity times λ is 22.8 × 10⁻¹⁶ Ω m² along b, 58.1 at 29° from [101] and 75.5 at 13° from [10−1], with a harmonic mean of 40.4.", "The mean plasma frequency is 1.54 eV for the majority spin and 1.57 eV for the minority spin, which add in squares. In these sums the two spins have 0.18 and 0.10 states per eV and atom, with root-mean-square velocities of 3.13 and 4.35 × 10⁵ m/s. With one relaxation time, the current's spin polarisation is 2%, in favour of the minority spin.", "The remaining notes are on the crystal's structure and ground state.", "The magnetic order is undecided, since the lowest states are too close to rank with confidence."]}, "run_times": {"this_property": ["r²SCAN+rVV10 single point with band energies, 5 runs (9 atoms, 600 k-points, spin-polarised): from 20 s (bands at 128 k-points) to 49 s (bands at 826 k-points) on 16 vCPUs (AMD EPYC), summing to 2.5 min.", "BoltzTraP2, band interpolation and Boltzmann transport, 3 runs (9 atoms, 8 bands): from 3 s (128 irreducible k-points) to 5 s (826 irreducible k-points) on 4 vCPUs (Intel Xeon), summing to 11 s.", "Together these used 40 vCPU-minutes."]}}